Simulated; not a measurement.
{"formula": "Pd2Be", "space_group": "I4/mmm", "property": "Seebeck coefficient against doping and temperature", "of": {"carriers": "electrons"}, "method": {"name": "Boltzmann equation at a constant relaxation time, on r²SCAN's bands with spin–orbit coupling", "program": "The DFT code and BoltzTraP2 26.3.1", "known_error": "In our tests on six undoped semimetals at 300 K, it had the wrong sign in four, and missed the measured coefficients by 9 to 177 μV/K. In later tests with the DFT code on ScAs and WSi₂, whose bands overlap by over 1 eV, it had the right signs, and missed their small coefficients by up to 7 μV/K. Our only test on a doped crystal whose bands overlap by over 0.1 eV in r²SCAN was Cu₃SbSe₄, which is really a semiconductor, and there it missed measured coefficients by up to 340 μV/K."}, "notes": ["Each mass is that of one parabolic band with as many electrons and the same conductivity or Seebeck coefficient. Those are of the electrons alone, and count the undoped crystal's own among them.", "The values without an axis are for grains of all orientations side by side.", "While one sign of carrier conducts, the coefficient depends on how the relaxation time changes with energy, and not on its length. The second set of values has scattering in proportion to the density of states, which in doped crystals missed measurements by more, nearly always falling short, and sometimes had the wrong sign. Among undoped semimetals it had the measured sign in CoSi, NbP, NbAs, TaAs and ScAs, but on r²SCAN's bands not in Fe₂VAl.", "Doping only moves the Fermi level in the static crystal's bands, which is crude at 10²¹ per cm³. Phonon drag and polarons are left out, and whether the crystal can be so doped or so heated isn't calculated."], "caution": "Some of these results are doubtful; see the notes after them.", "structure": {"cell": {"a": 2.754, "c": 9.789}, "sites": [["Pd", "4e", 0, 0, 0.3563], ["Be", "2a", 0, 0, 0]], "relaxed_in": "r²SCAN", "starting_structure": "a calculated one from the Materials Project"}, "values": {"seebeck_coefficient_microvolt_per_K": null}, "ground_state": {"method": "r²SCAN", "program": "dft", "energy_above_hull_meV_per_atom": 0, "magnetic_order": "none"}, "notes_on_the_results": {"notes": ["The interpolation misses further points by about 12 meV and puts a band edge 44 meV beyond every calculated level, which is more than our check allows. So the figures are only a guide, and aren't counted as this crystal's values.", "The undoped crystal's own electrons and holes change the coefficient by 10 μV/K or more up to 10²¹ per cm³ at 300 K, up to 10²¹ at 600 K and up to 10²¹ at 900 K, and the second set's often at heavier doping and lower temperature too. Those values hang on the overlap, and on giving electrons and holes the same relaxation time.", "The bands have an overlap of 3.15 eV, against an overlap of 3.27 eV without spin–orbit coupling. A narrow gap or an overlap can change much with the method, and these results with it.", "Within 0.3 eV of their bottom, the conduction bands have minima at a point near k = (0.05, 0, 0.48) (2 valleys) and at a point near k = (0.26, 0, 0.89) (4 valleys, 0.07 eV higher). Here k is in the reciprocal axes of the conventional cell. Valleys with a barrier of under 15 meV between them count as one.", "BoltzTraP2 interpolated the bands from 626 k-points that symmetry leaves distinct, and misses further points in and around the overlap by about 12 meV.", "If the real crystal has a gap, even HSE06 may leave it too narrow or closed, since the structure was relaxed without one, which can move the bonds that set it.", "The undoped values hang on the overlap, and the coefficient above all on the assumption that electrons and holes have the same relaxation time.", "The highest power factor is sought among the dopings of 10¹⁷ to 10²¹ per cm³ that give the coefficient the carriers' own sign, and leave the Fermi level within 0.5 eV of the overlap. At 600 and 900 K it is still rising at one of those limits. At 300, 600 and 900 K its coefficient is under 100 μV/K in size, so the carriers' own conduction of heat would leave a poor thermoelectric.", "The remaining notes are on the crystal's structure and ground state.", "Learned potentials relaxed some other structures of this formula and put them higher, and DFT didn't calculate them, so one may still be lower."]}, "run_times": {"this_property": ["r²SCAN+SOC single point with band energies (3 atoms, 1,728 k-points, bands at 108 k-points): 17 s on 4 vCPUs (AMD EPYC).", "r²SCAN+SOC single point with band energies, 2 runs (3 atoms, 1,728 k-points): 8 s (bands at 262 k-points) and 9 s (bands at 292 k-points) on 16 vCPUs.", "BoltzTraP2, band interpolation and Boltzmann transport (3 atoms, 7 bands, 626 irreducible k-points): 14 s on 4 vCPUs (AMD EPYC).", "BoltzTraP2, band interpolation and search for valleys (3 atoms, 7 bands, 626 irreducible k-points): 9 s on 4 vCPUs (AMD EPYC).", "Together these used 7.2 vCPU-minutes."]}}